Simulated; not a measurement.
{"formula": "RbTl2CdCl5", "space_group": "Immm", "property": "relaxed structure and formation energy", "method": {"name": "r²SCAN+rVV10", "program": "our DFT code"}, "notes": ["A learned potential took the relaxation's first steps, and DFT finished it. No distortion of lower symmetry was looked for, except any that an order of spins or orbitals brings, so the crystal may be unstable against one.", "The values with spin–orbit coupling rest on a further run, with no atom moved. All the others leave it out. In our tests on six compounds, our DFT code and VASP differed by 0.01 eV per atom on average in the coupling's effect on the formation energy.", "The hull is built from a list of measured and predicted phases of these elements, in the same method. Most of those were relaxed by a learned potential and then loosely by DFT, which in a few left the potential's cell as it was.", "Without spin–orbit coupling, which lowers free atoms of Tl, Pb, Bi and Po, the cohesive energy is too high.", "A label such as Cl1 counts that element's sites, in the structure's order.", "The formation energy is relative to bcc Rb, hcp Tl, hcp Cd and Cl₂ molecules.", "Our list of phases has no other structure of this formula, so none was compared.", "Without spin–orbit coupling, the gap in r²SCAN+rVV10 of a halide of Tl or Pb is typically about 10% too narrow.", "With spin–orbit coupling a gap in r²SCAN+rVV10 is usually too narrow, so it needn't be nearer the real one than the gap without."], "structure": {"cell": {"a": 5.047, "b": 7.292, "c": 15.129}, "sites": [["Rb", "2a", 0, 0, 0], ["Tl", "4j", 0.5, 0, 0.2928], ["Cd", "2c", 0.5, 0.5, 0], ["Cl", "2d", 0.5, 0, 0.5], ["Cl", "8l", 0, 0.2506, 0.3752]], "relaxed_in": "r²SCAN+rVV10", "before_relaxation": {"source": "a calculated one from the Alexandria database", "space_group": "Immm", "cell": {"a": 5.176, "b": 7.509, "c": 15.316}, "sites": [["Rb", "2a", 0, 0, 0], ["Tl", "4j", 0.5, 0, 0.2924], ["Cd", "2c", 0.5, 0.5, 0], ["Cl", "2d", 0.5, 0, 0.5], ["Cl", "8l", 0, 0.2468, 0.375]]}}, "values": {"formation_energy_eV_per_atom": -1.509, "energy_above_hull_meV_per_atom": 47, "cohesive_energy_eV_per_atom": 3.0, "band_gap_eV": 3.48, "gap_is_direct": false, "least_direct_gap_eV": 3.61, "density_g_per_cm3": 4.68, "volume_Å3_per_atom": 30.93, "magnetic_order": "none", "formation_energy_with_spin_orbit_eV_per_atom": -1.467, "band_gap_with_spin_orbit_eV": 3.35, "least_direct_gap_with_spin_orbit_eV": 3.47, "dimensions_of_bonding": 3, "is_polar": false, "nearest_neighbours_Å": {"Cd–Cl": 2.52, "Tl–Cl": 3.13, "Rb–Cl": 3.64}, "neighbours": {"Rb": "10 Cl (8 at 3.64 and 2 at 3.65 Å)", "Tl": "7 Cl (3 at 3.13 and 4 at 3.36 Å)", "Cd": "6 Cl (2 at 2.52 and 4 at 2.63 Å) [CdCl₆ octahedron]", "Cl1": "2 Cd at 2.52 Å (180° apart), 2 Tl at 3.13 Å and 2 Rb at 3.65 Å", "Cl2": "1 Cd at 2.63 Å, 3 Tl (1 at 3.13 and 2 at 3.36 Å) and 2 Rb at 3.64 Å"}, "lowest_mixture_of_other_formulas": [{"formula": "RbCdCl3", "space_group": "Pnma", "share_of_atoms": 0.556, "formation_energy_eV_per_atom": -1.829, "structure_is_from": "the Materials Project"}, {"formula": "TlCl", "space_group": "Pm-3m", "share_of_atoms": 0.444, "formation_energy_eV_per_atom": -1.214, "structure_is_from": "the Materials Project"}], "energy_above_that_mixture_meV_per_atom": 47}, "notes_on_the_results": {"notes": ["Through its 7 Cl, Tl shares faces with 2 Cd, edges with 6 Tl, and corners with 1 Tl and 2 Cd. Through its 6 Cl, Cd shares faces with 4 Tl, and corners with 4 Tl and 2 Cd (Cd–Cl–Cd 180°). That count leaves out Rb.", "No moments survive from a start with parallel spins.", "The band gap is indirect, from a point near k = (0, 0.29, 1) to the zone-boundary point k = (0, 0, 1). At their nearest, the two edges' k-points lie 0.25 Å⁻¹ apart. The least direct gap lies at the zone-boundary point k = (0, 0, 1). Here k is in the reciprocal axes of the conventional cell."], "on_the_method": {"known_error": "On compounds with a large volume per atom in our tests, it missed measured formation enthalpies by 0.06 eV per atom and volumes by 1.7% on average. Its competing phases and elements may have used any of our builds. Put on one zero, their energies agreed within 0.13 meV per atom in nine of ten, but about one magnetic run in fifty ended in another state."}}, "run_times": {"relaxation_and_ground_state": ["The learned potential PET-MAD, first guess at the structure, which DFT may not use (9 atoms): 10 s on 4 vCPUs (AMD EPYC).", "Our DFT code, r²SCAN+rVV10 single point, 2 runs (9 atoms): 4 s (24 k-points) and 7 s (45 k-points, spin-polarised) on 4 vCPUs (AMD EPYC).", "Our DFT code, r²SCAN+rVV10 relaxation (9 atoms, 45 k-points, 5 steps): 11 s on 4 vCPUs (Intel Xeon).", "Our DFT code, r²SCAN+rVV10 relaxation (9 atoms, 135 k-points, 2 steps): 6 s on 16 vCPUs (Intel Xeon).", "Our DFT code, r²SCAN+rVV10 single point with band energies, 2 runs (9 atoms, 48 k-points): 7 s (bands at 11 k-points) and 8 s (bands at 44 k-points) on 4 vCPUs.", "Our DFT code, r²SCAN+rVV10+SOC single point with band energies, 2 runs (9 atoms, 24 k-points): 6 s (with a search for the band edges over many further k-points) and 8 s (bands at 11 k-points) on 16 vCPUs.", "Together these used 8.5 vCPU-minutes."]}}